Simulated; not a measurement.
{"property": "core-level binding energies and their shifts (XPS)", "surface": "bare cubic TaN(100), distorted", "species": "F2 (fluorine), after a reaction on the surface. It is split into 2 × F (bonded to the surface's Ta). Within the adsorbate 1 F–F bond opened.", "structure_from": "r²SCAN+rVV10 in our DFT code relaxed it, after a search with a learned potential. That search was for the whole adsorbate and met this product on the way, so other products may lie lower, and the barrier to it wasn't calculated. In that functional it lies at -10.01 eV from the clean slab and the free adsorbate.", "series": ["Core levels of the products of the adsorption of the halogens on bare cubic TaN(100), distorted, changing the halogen", "Core levels of the products of the adsorption of fluorinating gases on bare cubic TaN(100), distorted, changing the gas"], "slab": "The slab was cut from the bulk crystal, with 3 atomic layers. The lowest is held at the bulk's places. The best arrangements from annealing with the learned potential PET-MAD-S were at most 0.01 eV lower in DFT. Here its cell has 48 Ta, 48 N and 2 F in all, on 1.54 nm², which makes 0.65 of the added species per nm². Real cubic TaN has vacancies. This perfect, thin slab distorts, which lifts one top N in four and lowers the energy by about 0.17 eV for each top Ta. That pattern is this cell's, not a measured one, and an adsorbate can change it. The clean face is metastable, as a rearranged form of a slab of 64 atoms lies about 0.9 eV lower in r²SCAN+rVV10.", "definition": "A binding energy is the energy that takes one electron out of that atom's core shell, with the other electrons relaxed and the nuclei held, as in the main line of an X-ray photoelectron spectrum (XPS). It counts from the Fermi level. For a shift from a gas, the clean face's work function is added. A shift is this line less the other, so that a positive one is a higher binding energy. Its initial-state part is the change in the depth of the shell's Kohn–Sham level without a hole, and its final-state part is the rest, which is negative where the hole is better screened. Satellites, multiplets and vibrations are left out.", "method": "Plane-wave PAW DFT in VASP 6.6.1, in r²SCAN, RPBE and PBEsol, all on that one structure, with a cutoff of 450 eV, real-space projectors, Gaussian smearing of 0.15 eV, a Γ-centred 3×3 mesh, and the Coulomb kernel cut off across the vacuum. The PAW files are Ta_pv, N_GW and F. Each energy is the difference of two self-consistent total energies, with and without the hole (ΔSCF). The hole is spherical and has no spin, and the rest of the core is frozen. The runs have no spin. The electron goes to the Fermi level. Our own classical correction, for a charge and its mirror image with the calculated dipole, takes out the repulsion of the hole's periodic images. Charges are Bader's, from critic2, and count the hole's own. They're only a rough guide to a shift, since a hole makes its atom's basin swell, and the border between two atoms of one element moves easily. So a species' gain of Bader electrons overstates what the hole draws from the slab, most of all where its atom is bonded to the surface. A bond here is a distance within about 0.4 Å of the sum of two covalent radii.", "scale": "The calculation gives only differences, so each functional is made to match one measured line of each element, which no shift depends on: F 1s at 694.31 eV in HF gas (as given by Beach, 1985); Ta 4f7/2 at 21.6 eV from the Fermi level in tantalum (as given by the X-Ray Data Booklet); N 1s at 405.52 eV in NH3 gas (as given by Jana and Herbert, 2023).", "known_errors": "Our lab check was on faces of metals, clean and with atoms or small molecules. r²SCAN missed 19 measured shifts of the substrate's own top atoms by 0.07 eV on average, or 20% of their mean size (RPBE by 0.06 eV and PBEsol by 0.06 eV), and by 0.1 at most, and had the right sign in 15 of the 15 of 0.2 eV or more. It missed 34 binding energies by 0.20 eV on average, or 0.05% (RPBE by 0.26 eV and PBEsol by 0.27 eV), and by 0.7 at most. In a change of those from one species or surface to another it missed by 0.29 eV, or 23% of the changes' mean size. That met our own marks. It had no case like this one, with such a species on this sort of substrate, so these values' errors may be larger. The scale of Ta is set in a metallic crystal, and carries over to other materials less well. On such scales r²SCAN's binding energies of gases were off from measurements by -0.1 to +0.1 eV for Sn, -1.2 to -0.3 eV for Ti, -1.1 to -0.3 eV for Cr, +0.3 to +0.4 eV for Fe and +0.2 to +0.9 eV for Co (at most 0.3%), and no other element was tested. A distance between such a line and another element's has that error too, and shifts between like compounds should be surer. On the molecules by which we chose the PAW files, r²SCAN's shifts differed on average from those of all-electron PySCF, whose whole core relaxes, by 0.03 eV for F (3%; 8 molecules; 0.01 eV in the final-state part alone), 0.19 eV for Ta (6%; 3 molecules; 0.07 eV in the final-state part alone) and 0.04 eV for N (1%; 8 molecules; 0.02 eV in the final-state part alone). In tests on Al, Cu or Ru, a line moved by 0.02 eV on average and 0.07 at most with the holes twice as far apart, at the same coverage (6 holes, in PBEsol); by 0.01 eV on average and 0.02 at most with a finer k-mesh (6 holes, in PBEsol); by 0.04 eV on average and 0.14 at most with a cutoff of 600 eV and exact projectors (6 holes, in r²SCAN). At the top of a tall species the holes' distance moved one by 0.11 eV. No thicker slab of a metal was tested. No shift of a surface species from a free molecule was checked against measurements, and such a one also has the error of the face's vacuum level. The lines are for this coverage, and include the field of the species in the other cells. In three PBEsol tests outside metals, a quarter of the coverage moved a line by 0.14 to 0.37 eV, or 14 to 27% of the species' change to the vacuum level. A line also depends on its structure: bonds 0.02 Å shorter moved one molecule's Hf 4f by 0.22 eV.", "substrate": {"about": "Its own lines are of a hole in a supercell of 128 atoms of the bulk crystal, at the slab's calculated lattice. The scales' crystals have lattices of their own, so even a pure metal's line can differ a little from the one that sets its scale.", "doubt": "Ta's levels in the clean slab's middle lie 0.8 eV higher than the bulk's, from the Fermi level in r²SCAN. So the slab is probably too thin, or too distorted, and its lines and shifts may be off by as much.", "binding_energy_eV": {"Ta 4f7/2": {"r²SCAN": 24.02, "RPBE": 23.92, "PBEsol": 23.89}, "N 1s": {"r²SCAN": 398.42, "RPBE": 398.45, "PBEsol": 398.64}}, "clean_face's_work_function_eV": {"r²SCAN": 3.28, "RPBE": 3.18, "PBEsol": 3.49}, "work_function_with_the_species_in_r²SCAN_eV": 3.81}, "lines": [{"line": "F 1s", "atom": "F1", "which_is": "F, bonded to Ta of the surface", "atoms_like_it_with_itself": 2, "bond_lengths_ang": {"surface Ta": [1.9]}, "height_over_the_clean_face's_outermost_heavy_atom_ang": 1.4, "binding_energy_eV": {"r²SCAN": 684.21, "RPBE": 684.18, "PBEsol": 684.19}, "shifts": [{"from": "free F2's F bonded to F", "eV": {"r²SCAN": -9.25, "RPBE": -9.31, "PBEsol": -9.16}, "initial-state_part_in_r²SCAN_eV": -4.97, "final-state_part_in_r²SCAN_eV": -4.28}], "in_r²SCAN": {"bader_charge_without_and_with_the_hole_e": [-0.68, 0.01], "species'_gain_of_bader_electrons_with_the_hole": 0.34, "correction_for_the_hole's_images_already_included_eV": -0.02}}, {"line": "Ta 4f7/2", "atom": "Ta2", "which_is": "surface Ta bonded to 5 N, and to F of the species", "atoms_like_it_with_itself": 2, "bond_lengths_ang": {"N": [2.2, 2.22, 2.23, 2.31, 2.32], "species F": [1.9]}, "height_over_the_clean_face's_outermost_heavy_atom_ang": -0.5, "binding_energy_eV": {"r²SCAN": 24.33, "RPBE": 24.14, "PBEsol": 24.09}, "shifts": [{"from": "the substrate's own line", "eV": {"r²SCAN": 0.31, "RPBE": 0.22, "PBEsol": 0.2}, "initial-state_part_in_r²SCAN_eV": 0.11, "final-state_part_in_r²SCAN_eV": 0.2}], "in_r²SCAN": {"bader_charge_without_and_with_the_hole_e": [2.16, 1.68], "correction_for_the_hole's_images_already_included_eV": 0.0}}], "agreement_of_the_functionals": {"shifts_whose_sign_they_agree_on": 2, "shifts_whose_sign_they_disagree_on": 0, "their_mean_span": "0.13 eV, or 3% of the shifts' mean size"}, "clean_face's_top_atoms'_binding_energies_in_r²SCAN_eV": ["Ta bonded to 5 N, 0.7 Å deep: 23.85"], "structure": {"about": "In Å, with z along the outward normal. The atoms with lines are numbered, and the rest of the species and the slab's nearest atoms follow.", "cell_ang": [[12.409, 0.0, 0.0], [0.0, 12.409, 0.0], [0.0, 0.0, 17.0]], "atoms": ["F1 0.00 0.00 0.00", "Ta2 0.10 -0.03 -1.90", "F -3.06 0.10 0.00", "Ta -3.16 0.13 -1.90", "N 1.69 -1.54 -1.64", "N 1.55 1.64 -1.82", "N -1.55 -1.52 -2.01", "N 0.03 0.22 -4.19", "N -1.51 1.62 -2.01", "N -4.75 1.64 -1.64", "N -4.61 -1.54 -1.82", "Ta 1.44 -1.48 -4.04", "Ta 0.12 -2.94 -2.10", "Ta 3.01 0.06 -2.11", "Ta -1.38 -1.47 -4.20", "Ta 1.72 1.59 -4.12", "Ta -1.67 1.57 -4.20", "Ta 0.15 3.29 -2.08"]}, "run_times": ["the ground state of a slab in VASP, in PBEsol and then RPBE and then r²SCAN (98 atoms): 2,583 s on 16 vCPUs (AMD EPYC).", "a core hole of a slab in VASP, in PBEsol and then RPBE and then r²SCAN, 2 runs (98 atoms): 1,929 to 2,384 s each on 16 vCPUs (AMD EPYC, Intel Xeon)."]}